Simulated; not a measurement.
{"series": "Permittivity and gap: perovskite SrTiO₃ with n times 1 Ba for Sr, with its cations in a quasi-random order, as a (001) film at −1% biaxial strain", "what_changes": "the share", "about": "These values are gathered from the members' own records, and the series may have further members that aren't given here. A pair of members is compared in the methods that have both. The methods disagree on it if two put it in opposite orders, each by more than any stated margin, and it's otherwise too close to tell if one is within that margin. Signs are counted likewise. A percentage is null where the mean size is within the margin. Agreement between methods doesn't show that they're right.", "quantities": [{"quantity": "1000 over the static permittivity normal to the film", "methods_and_checks": [{"for": ["n = 0"], "about": "DFT in VASP at 0 K, in small ordered cells, from structures that the learned potential PET-MAD proposed. Each functional has its own relaxations. A ferroelectric cell's permittivity is that of one frozen domain. So a dopant or strain that makes it more polar can lower it here, and yet raise it at room temperature, by bringing the Curie point nearer. No such permittivity has a check against measurements. Of the checks against measurements that bear on such cells, r²SCAN+rVV10 passed 2 and missed 3, as the members' records say. Undoped SrTiO₃ is slightly ferroelectric here in r²SCAN+rVV10 and PBEsol, but not in the LDA, so a change that undoes this can raise its permittivity. The real crystal isn't polar even when cold, because of its ions' quantum motion, which is left out here."}, {"for": ["n = 1 in 4 formula units, Sr₃BaTi₄O₁₂", "n = 4 in 8 formula units, Sr₄Ba₄Ti₈O₂₄"], "about": "DFT in VASP at 0 K, in small ordered cells, from structures that the learned potential PET-MAD proposed. Each functional has its own relaxations. A ferroelectric cell's permittivity is that of one frozen domain. So a dopant or strain that makes it more polar can lower it here, and yet raise it at room temperature, by bringing the Curie point nearer. No such permittivity has a check against measurements. Of the checks against measurements that bear on such cells, r²SCAN+rVV10 passed 2 and missed 4, as the members' records say. It missed the check of changes with doping and alloying. A doped cell is one arrangement in one shape of cell, either of which can decide the sign of a change. Undoped SrTiO₃ is slightly ferroelectric here in r²SCAN+rVV10 and PBEsol, but not in the LDA, so a change that undoes this can raise its permittivity. The real crystal isn't polar even when cold, because of its ions' quantum motion, which is left out here."}], "members": [{"member": "n = 0", "note": "By formal charges, its ions' shifts give a polarisation in µC/cm² of 10.7 in r²SCAN+rVV10, 11.6 in PBEsol and 3.9 in the LDA. Its own record lists a doubt.", "r²SCAN+rVV10": 9.1, "PBEsol": 10.2, "LDA": 1.4}, {"member": "n = 1 in 4 formula units, Sr₃BaTi₄O₁₂", "note": "By formal charges, its ions' shifts give a polarisation in µC/cm² of 16.4 in r²SCAN+rVV10, 18.5 in PBEsol and 12.7 in the LDA. Its own record lists a doubt.", "r²SCAN+rVV10": 17.8, "PBEsol": 18.6, "LDA": 9.3}, {"member": "n = 4 in 8 formula units, Sr₄Ba₄Ti₈O₂₄", "note": "As the cell repeats, its added Ba atoms form an endless network of sites under 4 Å apart. By formal charges, its ions' shifts give a polarisation in µC/cm² of 19.4 in r²SCAN+rVV10, 20.6 in PBEsol and 16.7 in the LDA. Its own record lists a doubt.", "r²SCAN+rVV10": 26.0, "PBEsol": 24.7, "LDA": 18.0}], "agreement": {"margin": 0.4, "all methods": {"on_each_member's_sign": {"agree": 3, "disagree": 0}, "on_each_pair's_order": {"agree": 3, "disagree": 0}}, "PBEsol against r²SCAN+rVV10": {"on_each_member's_sign": {"agree": 3, "disagree": 0}, "on_each_pair's_order": {"agree": 3, "disagree": 0}, "mean_difference": 0.2, "mean_absolute_difference_as_percent_of_the_mean_size": 6.0, "mean_absolute_difference_in_changes_between_members_as_percent_of_their_mean_size": 14.2}, "LDA against r²SCAN+rVV10": {"on_each_member's_sign": {"agree": 3, "disagree": 0}, "on_each_pair's_order": {"agree": 3, "disagree": 0}, "mean_difference": -8.07, "mean_absolute_difference_as_percent_of_the_mean_size": 45.7, "mean_absolute_difference_in_changes_between_members_as_percent_of_their_mean_size": 4.7}}}, {"quantity": "1000 over the mean static permittivity", "methods_and_checks": [{"for": ["n = 0"], "about": "DFT in VASP at 0 K, in small ordered cells, from structures that the learned potential PET-MAD proposed. Each functional has its own relaxations. A ferroelectric cell's permittivity is that of one frozen domain. So a dopant or strain that makes it more polar can lower it here, and yet raise it at room temperature, by bringing the Curie point nearer. No such permittivity has a check against measurements. Of the checks against measurements that bear on such cells, r²SCAN+rVV10 passed 2 and missed 3, as the members' records say. Undoped SrTiO₃ is slightly ferroelectric here in r²SCAN+rVV10 and PBEsol, but not in the LDA, so a change that undoes this can raise its permittivity. The real crystal isn't polar even when cold, because of its ions' quantum motion, which is left out here."}, {"for": ["n = 1 in 4 formula units, Sr₃BaTi₄O₁₂", "n = 4 in 8 formula units, Sr₄Ba₄Ti₈O₂₄"], "about": "DFT in VASP at 0 K, in small ordered cells, from structures that the learned potential PET-MAD proposed. Each functional has its own relaxations. A ferroelectric cell's permittivity is that of one frozen domain. So a dopant or strain that makes it more polar can lower it here, and yet raise it at room temperature, by bringing the Curie point nearer. No such permittivity has a check against measurements. Of the checks against measurements that bear on such cells, r²SCAN+rVV10 passed 2 and missed 4, as the members' records say. It missed the check of changes with doping and alloying. A doped cell is one arrangement in one shape of cell, either of which can decide the sign of a change. Undoped SrTiO₃ is slightly ferroelectric here in r²SCAN+rVV10 and PBEsol, but not in the LDA, so a change that undoes this can raise its permittivity. The real crystal isn't polar even when cold, because of its ions' quantum motion, which is left out here."}], "members": [{"member": "n = 0", "note": "By formal charges, its ions' shifts give a polarisation in µC/cm² of 10.7 in r²SCAN+rVV10, 11.6 in PBEsol and 3.9 in the LDA. Its own record lists a doubt.", "r²SCAN+rVV10": 5.2, "PBEsol": 3.4, "LDA": 2.7}, {"member": "n = 1 in 4 formula units, Sr₃BaTi₄O₁₂", "note": "By formal charges, its ions' shifts give a polarisation in µC/cm² of 16.4 in r²SCAN+rVV10, 18.5 in PBEsol and 12.7 in the LDA. Its own record lists a doubt.", "r²SCAN+rVV10": 5.2, "PBEsol": 4.1, "LDA": 5.5}, {"member": "n = 4 in 8 formula units, Sr₄Ba₄Ti₈O₂₄", "note": "As the cell repeats, its added Ba atoms form an endless network of sites under 4 Å apart. By formal charges, its ions' shifts give a polarisation in µC/cm² of 19.4 in r²SCAN+rVV10, 20.6 in PBEsol and 16.7 in the LDA. Its own record lists a doubt.", "r²SCAN+rVV10": 3.1, "PBEsol": 2.9, "LDA": 6.7}], "agreement": {"margin": 0.3, "all methods": {"on_each_member's_sign": {"agree": 3, "disagree": 0}, "on_each_pair's_order": {"agree": 0, "disagree": 2, "too_close_to_tell": 1}}, "PBEsol against r²SCAN+rVV10": {"on_each_member's_sign": {"agree": 3, "disagree": 0}, "on_each_pair's_order": {"agree": 2, "disagree": 0, "too_close_to_tell": 1}, "mean_difference": -1.03, "mean_absolute_difference_as_percent_of_the_mean_size": 23.0, "mean_absolute_difference_in_changes_between_members_as_percent_of_their_mean_size": 76.2}, "LDA against r²SCAN+rVV10": {"on_each_member's_sign": {"agree": 3, "disagree": 0}, "on_each_pair's_order": {"agree": 0, "disagree": 2, "too_close_to_tell": 1}, "mean_difference": 0.467, "mean_absolute_difference_as_percent_of_the_mean_size": 47.4, "mean_absolute_difference_in_changes_between_members_as_percent_of_their_mean_size": 290.5}}}, {"quantity": "the permittivity between fields of ±1 MV/cm normal to the film", "methods_and_checks": [{"for": ["n = 0"], "about": "DFT in VASP at 0 K, in small ordered cells, from structures that the learned potential PET-MAD proposed. Each functional has its own relaxations. Of the checks against measurements that bear on such cells, r²SCAN+rVV10 passed none and missed 1, as the members' records say."}, {"for": ["n = 1 in 4 formula units, Sr₃BaTi₄O₁₂", "n = 4 in 8 formula units, Sr₄Ba₄Ti₈O₂₄"], "about": "DFT in VASP at 0 K, in small ordered cells, from structures that the learned potential PET-MAD proposed. Each functional has its own relaxations. Of the checks against measurements that bear on such cells, r²SCAN+rVV10 passed none and missed 1, as the members' records say. A doped cell is one arrangement in one shape of cell, either of which can decide the sign of a change."}], "members": [{"member": "n = 0", "note": "The field switches it in every functional. Its own record lists a doubt.", "r²SCAN+rVV10": 273.0, "PBEsol": 281.0, "LDA": 223.0}, {"member": "n = 1 in 4 formula units, Sr₃BaTi₄O₁₂", "note": "The field switches it in the LDA. Its own record lists a doubt.", "r²SCAN+rVV10": 61.5, "PBEsol": 56.6, "LDA": 309.0}, {"member": "n = 4 in 8 formula units, Sr₄Ba₄Ti₈O₂₄", "note": "As the cell repeats, its added Ba atoms form an endless network of sites under 4 Å apart. Its own record lists a doubt.", "r²SCAN+rVV10": 38.7, "PBEsol": 40.6, "LDA": 59.7}], "agreement": {"margin": 6.7, "all methods": {"on_each_member's_sign": {"agree": 3, "disagree": 0}, "on_each_pair's_order": {"agree": 2, "disagree": 1}}, "PBEsol against r²SCAN+rVV10": {"on_each_member's_sign": {"agree": 3, "disagree": 0}, "on_each_pair's_order": {"agree": 3, "disagree": 0}, "mean_difference": 1.67, "mean_absolute_difference_as_percent_of_the_mean_size": 4.0, "mean_absolute_difference_in_changes_between_members_as_percent_of_their_mean_size": 5.5}, "LDA against r²SCAN+rVV10": {"on_each_member's_sign": {"agree": 3, "disagree": 0}, "on_each_pair's_order": {"agree": 2, "disagree": 1}, "mean_difference": 72.8, "mean_absolute_difference_as_percent_of_the_mean_size": 85.3, "mean_absolute_difference_in_changes_between_members_as_percent_of_their_mean_size": 127.0}}}, {"quantity": "the gap, in eV", "methods_and_checks": [{"for": ["n = 0"], "about": "DFT in VASP at 0 K, in small ordered cells, from structures that the learned potential PET-MAD proposed. Each functional has its own relaxations, but for the hybrids and any G₀W₀, which are on the r²SCAN+rVV10 structures. Of the checks against measurements that bear on such cells, HSE06 passed 1 and missed none, as the members' records say."}, {"for": ["n = 1 in 4 formula units, Sr₃BaTi₄O₁₂", "n = 4 in 8 formula units, Sr₄Ba₄Ti₈O₂₄"], "about": "DFT in VASP at 0 K, in small ordered cells, from structures that the learned potential PET-MAD proposed. Each functional has its own relaxations, but for the hybrids and any G₀W₀, which are on the r²SCAN+rVV10 structures. Of the checks against measurements that bear on such cells, HSE06 passed 1 and missed none, as the members' records say. A doped cell is one arrangement in one shape of cell, either of which can decide the sign of a change."}], "members": [{"member": "n = 0", "note": "Its own record lists a doubt.", "r²SCAN+rVV10": 2.47, "PBEsol": 2.09, "LDA": 2.06, "HSE06": 3.6, "dielectric-dependent hybrid": 3.53}, {"member": "n = 1 in 4 formula units, Sr₃BaTi₄O₁₂", "note": "Its own record lists a doubt.", "r²SCAN+rVV10": 2.28, "PBEsol": 1.87, "LDA": 1.93, "HSE06": 3.4, "dielectric-dependent hybrid": 3.35}, {"member": "n = 4 in 8 formula units, Sr₄Ba₄Ti₈O₂₄", "note": "As the cell repeats, its added Ba atoms form an endless network of sites under 4 Å apart. Its own record lists a doubt.", "r²SCAN+rVV10": 2.27, "PBEsol": 1.87, "LDA": 1.86, "HSE06": 3.38, "dielectric-dependent hybrid": 3.33}], "agreement": {"margin": 0.02, "all methods": {"on_each_member's_sign": {"agree": 3, "disagree": 0}, "on_each_pair's_order": {"agree": 2, "disagree": 0, "too_close_to_tell": 1}}, "PBEsol against r²SCAN+rVV10": {"on_each_member's_sign": {"agree": 3, "disagree": 0}, "on_each_pair's_order": {"agree": 2, "disagree": 0, "too_close_to_tell": 1}, "mean_difference": -0.397, "mean_absolute_difference_as_percent_of_the_mean_size": 17.0, "mean_absolute_difference_in_changes_between_members_as_percent_of_their_mean_size": 15.0}, "LDA against r²SCAN+rVV10": {"on_each_member's_sign": {"agree": 3, "disagree": 0}, "on_each_pair's_order": {"agree": 2, "disagree": 0, "too_close_to_tell": 1}, "mean_difference": -0.39, "mean_absolute_difference_as_percent_of_the_mean_size": 16.7, "mean_absolute_difference_in_changes_between_members_as_percent_of_their_mean_size": 30.0}, "HSE06 against r²SCAN+rVV10": {"on_each_member's_sign": {"agree": 3, "disagree": 0}, "on_each_pair's_order": {"agree": 2, "disagree": 0, "too_close_to_tell": 1}, "mean_difference": 1.12, "mean_absolute_difference_as_percent_of_the_mean_size": 47.9, "mean_absolute_difference_in_changes_between_members_as_percent_of_their_mean_size": 10.0}, "dielectric-dependent hybrid against r²SCAN+rVV10": {"on_each_member's_sign": {"agree": 3, "disagree": 0}, "on_each_pair's_order": {"agree": 2, "disagree": 0, "too_close_to_tell": 1}, "mean_difference": 1.06, "mean_absolute_difference_as_percent_of_the_mean_size": 45.4, "mean_absolute_difference_in_changes_between_members_as_percent_of_their_mean_size": 5.0}}}]}